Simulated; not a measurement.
{"formula": "BaGeO3", "space_group": "C2/c", "property": "point defect", "of": {"defect": "Al on Ge's site", "site": ["Ge", "4e", 0, 0.8319, 0.25]}, "method": {"name": "HSE06 supercell at one k-point, with the atoms held where r²SCAN left them after a search in PBEsol, and corrected for its size", "program": "VASP 6.6.1, with our DFT code for the band gap and the permittivities, and pydefect 0.10.1 for the correction"}, "notes": ["This Al has no valence electron left to give once the defect's charge is −1, so at +1 the further holes are on the host's atoms. Only the nearest neighbours are listed, so longer bonds may be left out.", "The remaining notes are on the crystal's structure and ground state.", "The gap in r²SCAN is typically 20 to 30% too narrow, by our tests."], "caution": "Some of these results are doubtful; see the notes after them.", "structure": {"cell": {"a": 13.221, "b": 7.651, "c": 11.681, "beta": 111.69}, "sites": [["Ba", "4c", 0.25, 0.25, 0], ["Ba", "8f", 0.0869, 0.2404, 0.4993], ["Ge", "4e", 0, 0.8319, 0.25], ["Ge", "8f", 0.1243, 0.4577, 0.2468], ["O", "4e", 0, 0.3635, 0.25], ["O", "8f", 0.0479, 0.069, 0.8919], ["O", "8f", 0.1093, 0.3078, 0.7484], ["O", "8f", 0.1253, 0.409, 0.1037], ["O", "8f", 0.2212, 0.4085, 0.3885]], "relaxed_in": "r²SCAN", "starting_structure": "a calculated one from the Alexandria database"}, "values": {"host_band_gap_eV": 5.42, "stable_charges": [1, 0, -1], "transition_levels": [{"charges": "+1/0", "above_valence_band_eV": 1.02, "below_conduction_band_eV": 4.39}, {"charges": "0/-1", "above_valence_band_eV": 1.37, "below_conduction_band_eV": 4.05}]}, "ground_state": {"method": "r²SCAN", "program": "our DFT code", "energy_above_hull_meV_per_atom": 0, "magnetic_order": "none"}, "notes_on_the_results": {"notes": ["Charges from +3 to −1 were calculated, in a supercell of 90 atoms whose images lie 11.7 Å apart. There, at one mean-value k-point, away from Γ, VASP relaxed 16 defect structures with PBEsol, and then, with r²SCAN, the best at each charge that the defect held. A relaxation stops, often at its first step in the second functional, once it is predicted to gain under 4 meV more in the first or 8 meV in the second, and that gain is counted. One that runs out of steps may have up to 50 meV left. The size correction (after Kumagai and Oba) uses a static permittivity of 7.2 to 8.8 by axis. Of two sites it is on the one that is lowest at a charge of −1, by 0.04 eV in PBEsol. Its other charges were started only there, and on another site its levels may differ.", "VASP then ran HSE06 on three of the defect's structures and on the perfect cell, with the atoms held. Those are the states that were stable in r²SCAN or might become so, and the hybrid hasn't tested any other charge. The valence-band top is the perfect cell's highest level, moved by r²SCAN's step from its k-point to the true top, and the gap of 5.4 eV is HSE06's by our DFT code.", "As the Fermi level rises through the gap, the defect's charge goes from +1 to 0, then −1. (+1/0) lies 1.02 eV above the valence-band top and 4.39 eV below the conduction-band bottom. (0/−1) lies 1.37 eV above the valence-band top and 4.05 eV below the conduction-band bottom.", "Counting from the valence-band top, the study from r²SCAN's energies, in the same gap, has (+1/0) at 0.63 eV; (0/−1) at 1.55 eV.", "At a charge of −1, it has 4 O at 1.72 to 1.79 Å, where Ge had 4 O at 1.72 to 1.80 Å. At a charge of 0, with one unpaired electron and 92% of the atoms' spin on two O, it has 4 O at 1.75 Å, where Ge had 4 O at 1.72 to 1.80 Å. At a charge of +1, it has 4 O at 1.70 to 1.75 Å, where Ge had 4 O at 1.72 to 1.80 Å, and 2 O atoms have moved 1.0 Å off their sites, and two O have formed a bond of 1.55 Å.", "In the study in r²SCAN, the last hole at a charge of +1 is bound hardly more deeply, if at all, than one that traps itself in the perfect crystal, which gains 0.85 eV with its self-interaction avoided. So it may belong or pass to the host, and that charge may not be stable. HSE06 often makes so wide a gap too narrow, by a few tenths of an eV or, in the widest, by over 2 eV, so levels may lie further from one edge or both than is given, and one just inside the true gap may be missed."], "on_the_method": {"known_error": "Only two deep acceptors' levels were checked, which were 0.06 and 0.13 eV deeper than measured."}}, "run_times": {"this_property": ["Our DFT code, r²SCAN single point (30 atoms, 18 k-points): 13 s on 4 vCPUs (AMD EPYC).", "Our DFT code, HSE06 single point with band energies (30 atoms, 15 k-points, bands at 1 k-point): 3.1 min on 16 vCPUs (AMD EPYC).", "Our DFT code, r²SCAN single point with band energies (30 atoms, 42 k-points, bands at 4 k-points): 9 s on 16 vCPUs (AMD EPYC).", "Our DFT code, r²SCAN DFPT Γ-point phonons, permittivity and Born charges with their ground state (30 atoms, 18 k-points, further k-points of its own for the field's response): 1.8 min on 16 vCPUs (AMD EPYC).", "pydefect, finite-size charge corrections, 17 runs: 2 to 3 s each on 4 vCPUs (AMD EPYC), summing to 44 s.", "Its runs, timed or not, include those on the perfect crystal, and the semilocal search for the defect's structures."]}}